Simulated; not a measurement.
{"formula": "Cu2AgAu2", "space_group": "P4/mbm", "property": "plasma frequency and Fermi velocity", "method": {"name": "r²SCAN", "program": "The DFT code and BoltzTraP2 26.3.1", "known_error": "In our tests on 28 metals, its plasma frequencies missed the measured ones by 13% in the median and were mostly too high, most of all in the magnets Fe and FeSn, at 1.7 and 2.6 times the measured."}, "notes": ["BoltzTraP2 interpolated the bands from 2200 irreducible k-points. The sums over the Fermi surface are at 300 K, without spin–orbit coupling. The plasma frequency is Drude's, unscreened. All electrons are taken to have one mean free path λ, which isn't calculated. Correlations that make electrons heavier are left out."], "values": {"plasma_frequency_eV": 6.46, "rms_fermi_velocity_1e5_m_per_s": 9.43, "resistivity_times_mean_free_path_1e-16_ohm_m2": 11.6, "lowest_plasma_frequency_eV": 5.86, "highest_plasma_frequency_eV": 7.53, "resistivity_times_mean_free_path_along_best_axis_1e-16_ohm_m2": 7.77, "resistivity_times_mean_free_path_along_worst_axis_1e-16_ohm_m2": 15.5}, "structure": {"cell": {"a": 7.382, "c": 2.857}, "sites": [["Cu", "4g", 0.1207, 0.6207, 0], ["Ag", "2a", 0, 0, 0], ["Au", "4h", 0.3252, 0.8252, 0.5]], "relaxed_in": "r²SCAN", "starting_structure": "a calculated one from the Alexandria database"}, "ground_state": {"method": "r²SCAN", "program": "dft", "energy_above_hull_meV_per_atom": 59, "magnetic_order": "none"}, "notes_on_the_results": {"notes": ["The plasma frequency is 5.86 eV in the ab plane and 7.53 along c, with a root mean square of 6.46. On their own k-mesh, these sums have 0.28 states per eV and atom at the Fermi level.", "The resistivity times λ is 15.5 × 10⁻¹⁶ Ω m² in the ab plane and 7.77 along c, with a harmonic mean of 11.6."]}, "run_times": {"this_property": ["r²SCAN single point with band energies (10 atoms, 288 k-points, bands at 66 k-points): 25 s on 4 vCPUs (Intel Xeon).", "r²SCAN single point with band energies, 11 runs (10 atoms, 288 k-points): from 7 s (bands at 147 k-points) to 22 s (bands at 734 k-points) on 16 vCPUs, summing to 2.6 min.", "BoltzTraP2, band interpolation and Boltzmann transport, 5 runs (10 atoms): from 16 s (9 bands, 147 irreducible k-points) to 55 s (9 bands, 2,200 irreducible k-points) on 4 vCPUs (AMD EPYC), summing to 2.1 min.", "Together these used 51 vCPU-minutes."]}}